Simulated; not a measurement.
{"formula": "Cr3PtB3", "space_group": "Cmcm", "property": "magnetic ground state among collinear orders", "method": {"name": "r²SCAN", "program": "dft", "known_error": "On metals of V to Ni other than oxides and halides in our tests, it told rightly whether a magnet has a net moment or is an antiferromagnet in 82 of 96, made strong magnets' net moments 14% too large on average, and gave moments to 13 of 22 that have no magnetic order. Its competing phases and elements may have used any of our builds. Put on one zero, their energies agreed within 0.13 meV per atom in nine of ten, but about one magnetic run in fifty ended in another state."}, "notes": ["The moments are spins alone, and a site's is that within a sphere whose radius is about 0.4 of its atom's shortest bond.", "A label such as Cr1 counts that element's sites, in the structure's order.", "The values with spin–orbit coupling rest on a further run, with no atom moved and the spins started along c. All the others leave it out.", "r²SCAN puts the magnetic metals Cr, Fe and Co too low in energy beside many of their compounds, so one that has been made can seem unstable, most of all where that element is among its competing phases.", "Plain r²SCAN's moments in the antiferromagnetic metals that we tested were about right where the measured ones are large, but 1 to 2 μB too high where those are about 2 μB or less. Plain r²SCAN also gives moments, small or large, to many metals that have no magnetic order."], "caution": "Some of these results are doubtful; see the notes after them.", "values": {"magnetic_order": "antiferromagnetic", "kind_of_order_is_decided_in_this_method": true, "net_moment_μB_per_formula_unit": 0.0, "site_moments_μB": {"Cr1": [2.12, -2.12], "Cr2": [2.41, -2.41], "B1": [0.03, -0.03]}, "with_spin_orbit": {"sizes_of_spin_moments_μB": {"Cr": {"from": 2.09, "to": 2.41}}}, "without_it_on_the_same_k_points": {"sizes_of_spin_moments_μB": {"Cr": {"from": 2.1, "to": 2.41}}}, "list_of_orders": [{"order": "the ground state's order (spins opposed in all of the Cr1–Cr2 pairs at 2.72 Å, none of the Cr2–Cr2 pairs at 2.79 Å, all at 3.12 Å and none of the Cr1–Cr2 pairs at 4.60 Å)", "energy_meV_per_magnetic_atom": -44}, {"order": "spins opposed in all of the Cr1–Cr2 pairs at 2.72 Å, none of the Cr2–Cr2 pairs at 2.79 Å, none at 3.12 Å and all of the Cr1–Cr2 pairs at 4.60 Å", "energy_meV_per_magnetic_atom": 0}, {"order": "spins opposed in 3/4 of the Cr1–Cr2 pairs at 2.72 Å, half of the Cr2–Cr2 pairs at 2.79 Å, half at 3.12 Å and 1/4 of the Cr1–Cr2 pairs at 4.60 Å", "energy_meV_per_magnetic_atom": 24}]}, "structure": {"cell": {"a": 3.21, "b": 8.251, "c": 10.809}, "sites": [["Cr", "4c", 0, -0.0001, 0.25], ["Cr", "8f", 0, 0.2888, 0.1186], ["Pt", "4a", 0, 0, 0], ["B", "4c", 0, 0.7109, 0.25], ["B", "8f", 0, 0.4069, 0.6164]], "relaxed_in": "r²SCAN", "starting_structure": "a guess, made by putting other elements into a known structure and scaling its cell"}, "ground_state": {"method": "r²SCAN", "program": "dft", "energy_above_hull_meV_per_atom": 122}, "notes_on_the_results": {"notes": ["By their coarse meshes of k-points, the list's energies can be several meV off.", "Spins are opposed in all of the Cr1–Cr2 pairs at 2.77 Å and in none of the Cr2–Cr2 pairs at 2.84 Å. The spins form alternating (001) layers, 1.4 to 2.6 Å apart.", "This is the lowest state found from 28 collinear starts. The list's distances and energies, per Cr, are from rougher runs with fewer k-points, on the structure relaxed from parallel spins. With the two compared states relaxed and with the full k-points, this state lies 60 meV per Cr below the state that parallel spins led to. Some spins of a parallel start turned over by themselves, so there is no relaxed parallel state to compare with. The list leaves out further states, from +31 up."]}}